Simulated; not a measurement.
{"formula": "Nb6SnSb", "space_group": "Amm2", "property": "electric field gradients and quadrupole couplings", "method": {"name": "r²SCAN", "program": "dft", "known_error": "In our tests on 74 crystals, 83 quadrupole couplings of various elements lay typically 10% from the measured ones, and within 25% four times in five, though small ones can be far off."}, "notes": ["The gradients are for atoms at rest. Vzz is the tensor's principal value of largest size. A coupling is the size of eQVzz/h, for the isotope's tabulated quadrupole moment Q (Stone, IAEA, INDC(NDS)-0833, 2021). A site's number counts its element's sites in the structure's order.", "Spin–orbit coupling is left out, which can move the gradients at and beside Sn and Sb. In our tests it moved some heavy elements' by next to nothing, and Bi's in Bi₂Se₃ by over half."], "caution": "Some of these results are doubtful; see the notes after them.", "values": {"sites": {"Nb1": {"Vzz_1e21_V_per_m2": 1.73, "asymmetry": 0.79, "isotope": "93Nb", "quadrupole_coupling_size_MHz": 13.4, "highest_NQR_line_MHz": 2.11}, "Nb2": {"Vzz_1e21_V_per_m2": 6.89, "asymmetry": 0.41, "isotope": "93Nb", "quadrupole_coupling_size_MHz": 53.3, "highest_NQR_line_MHz": 8.76}, "Nb3": {"Vzz_1e21_V_per_m2": 5.3, "asymmetry": 0.89, "isotope": "93Nb", "quadrupole_coupling_size_MHz": 41.0, "highest_NQR_line_MHz": 6.37}, "Nb4": {"Vzz_1e21_V_per_m2": 8.78, "asymmetry": 0.48, "isotope": "93Nb", "quadrupole_coupling_size_MHz": 67.9, "highest_NQR_line_MHz": 11.1}, "Sn": {"Vzz_1e21_V_per_m2": 1.65, "asymmetry": 0.72}, "Sb": {"Vzz_1e21_V_per_m2": 3.94, "asymmetry": 0.25, "Vzz_axis": "along b (towards a neighbouring Nb)", "isotope": "121Sb", "quadrupole_coupling_size_MHz": 51.7, "highest_NQR_line_MHz": 15.3}}}, "structure": {"cell": {"a": 4.849, "b": 6.272, "c": 9.849}, "sites": [["Nb", "2a", 0, 0, 0], ["Nb", "2b", 0.5, 0, 0.2696], ["Nb", "4d", 0, 0.245, 0.2321], ["Nb", "4e", 0.5, 0.2455, 0.0366], ["Sn", "2a", 0, 0, 0.48], ["Sb", "2b", 0.5, 0, 0.7881]], "relaxed_in": "r²SCAN", "starting_structure": "a calculated one from the Alexandria database"}, "ground_state": {"method": "r²SCAN", "program": "dft", "energy_above_hull_meV_per_atom": 89, "magnetic_order": "none"}, "notes_on_the_results": {"notes": ["By Löwdin's projections, Sb's p orbital along the axis of Vzz holds 1.16 electrons, and the two across it 1.19 each on average. These counts move charge from anions to cations, so they compare only between sites with like neighbours, and to about 0.03 electron. In our tests an imbalance of under 0.2 electron followed the gradient poorly.", "At Nb1, Nb2, Nb3, Nb4 and Sn, a coarser mesh of k-points may change the gradient by up to a quarter, or by 0.04 × 10²¹ V/m² where it is small.", "Where the asymmetry is near 1, Vzz's sign and axis say little.", "The remaining notes are on the crystal's structure and ground state.", "The crystal lies 89 meV per atom above another structure of this formula, one from OQMD in space group Pm-3."]}, "run_times": {"this_property": ["r²SCAN single point with electric field gradients, 2 runs (8 atoms): 25 s (1,280 k-points) and 46 s (2,592 k-points) on 16 vCPUs (Intel Xeon).", "r²SCAN single point (8 atoms, 576 k-points): 55 s on 4 vCPUs (Intel Xeon).", "Together these used 23 vCPU-minutes."]}}